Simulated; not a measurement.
{"formula": "Sr3Pd3Ga", "space_group": "C2/m", "property": "plasma frequency and Fermi velocity", "method": {"name": "r²SCAN", "program": "The DFT code and BoltzTraP2 26.3.1", "known_error": "In our tests on 28 metals, its plasma frequencies missed the measured ones by 13% in the median and were mostly too high, most of all in the magnets Fe and FeSn, at 1.7 and 2.6 times the measured."}, "notes": ["BoltzTraP2 interpolated the bands from 11011 irreducible k-points. The sums over the Fermi surface are at 300 K, without spin–orbit coupling. The plasma frequency is Drude's, unscreened. All electrons are taken to have one mean free path λ, which isn't calculated. Correlations that make electrons heavier are left out."], "values": {"plasma_frequency_eV": 2.67, "rms_fermi_velocity_1e5_m_per_s": 4.02, "resistivity_times_mean_free_path_1e-16_ohm_m2": 30.9, "lowest_plasma_frequency_eV": 1.97, "highest_plasma_frequency_eV": 3.09, "resistivity_times_mean_free_path_along_best_axis_1e-16_ohm_m2": 24.5, "resistivity_times_mean_free_path_along_worst_axis_1e-16_ohm_m2": 47.2}, "structure": {"cell": {"a": 11.393, "b": 4.411, "c": 15.293, "beta": 111.11}, "sites": [["Sr", "4i", 0.0256, 0, 0.3834], ["Sr", "4i", 0.101, 0, 0.9237], ["Sr", "4i", 0.2463, 0, 0.2301], ["Pd", "4i", 0.3528, 0, 0.46], ["Pd", "4i", 0.3916, 0, 0.9212], ["Pd", "4i", 0.4385, 0, 0.7557], ["Ga", "4i", 0.2589, 0, 0.5956]], "relaxed_in": "r²SCAN", "starting_structure": "a calculated one from the Alexandria database"}, "ground_state": {"method": "r²SCAN", "program": "dft", "energy_above_hull_meV_per_atom": 30, "magnetic_order": "none"}, "notes_on_the_results": {"notes": ["The plasma frequency is 3.09 eV along b, 2.82 at 8° from the normal to the ab plane and 1.97 at 8° from a, with a root mean square of 2.67. On their own k-mesh, these sums have 0.43 states per eV and atom at the Fermi level.", "The resistivity times λ is 24.5 × 10⁻¹⁶ Ω m² along b, 28.5 at 14° from the normal to the ab plane and 47.2 at 14° from a, with a harmonic mean of 30.9."]}, "run_times": {"this_property": ["r²SCAN single point with band energies, 25 runs (14 atoms, 144 k-points): from 15 s (bands at 64 k-points) to 81 s (bands at 1,001 k-points) on 16 vCPUs (AMD EPYC), summing to 25 min.", "BoltzTraP2, band interpolation and Boltzmann transport, 4 runs (14 atoms, 6 bands): from 2 s (64 irreducible k-points) to 7 s (1,178 irreducible k-points) on 4 vCPUs (AMD EPYC), summing to 15 s.", "BoltzTraP2, band interpolation and Boltzmann transport, 2 runs (14 atoms, 6 bands): 25 s (3,322 irreducible k-points) and 5.8 min (11,011 irreducible k-points) on 32 vCPUs (AMD EPYC).", "Together these used 10 vCPU-hours."]}}